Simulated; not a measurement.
{"reaction": "SiMe4 + NH3 → SiMe3(NH2) + CH4", "what": "Exchange of Me in tetramethylsilane with NH3, in the gas", "ligands": {"Me": "methyl", "NH2": "amido"}, "about": "Each species is calculated as one uncharged molecule in vacuum, in its lowest form found, whatever its form in a real solid, liquid or vapour. Molecules are chosen to fill series, and some have never been made.", "series": ["Exchange of Me in MMe4 with NH3, in the gas", "Exchange of X in SiMe3X with NH3, in the gas", "Exchange of X in SiX4 with NH3, in the gas", "Exchange of Me in SiMe3Z with NH3, in the gas", "Exchange of Me in SiMeZ3 with NH3, in the gas", "Exchange of Me in SiMe4 with a co-reactant, in the gas"], "method": {"program": "The DFT code, in Gaussian basis sets, with all electrons and scalar relativity (X2C).", "structures": "Shapes, conformers and spins were searched with the learned potential OrbMol-v2. The lowest few of each spin were then relaxed in PBE0-D3(BJ), which also gave the harmonic vibrations. That used x2c-TZVPPall on C and H, and the energies' basis on other atoms.", "energies": "Single points on those structures, each with a search for lower electronic states, in x2c-TZVPPall (quadruple zeta from K on) with added diffuse functions, and with no counterpoise correction. Open shells are unrestricted, and so is a singlet where that lowers it. Each species has the spin that is lowest in ωB97M-V, which is the main method. ωB97M(2) is a double hybrid.", "CCSD(T)": "On restricted Hartree–Fock orbitals, in x2c-TZVPPall, plus MP2's change on going to x2c-QZVPPall with added diffuse functions. Hf to Hg instead have cc-pwCVTZ-PP and cc-pwCVQZ-PP, with core potentials. The valence is correlated, with any shells just under it, and the rest is frozen. It isn't extrapolated to a complete basis.", "thermal_terms": "An ideal gas at 1 bar, of rigid rotors with PBE0-D3(BJ)'s unscaled harmonic vibrations. The entropy of modes under about 100 cm⁻¹ is damped by Grimme's formula. Only one conformer counts, so entropies and free energies of floppy molecules are rough. All the methods share these terms, and the spin–orbit shift.", "charges_and_bond_orders": "Intrinsic charges and spin populations come from the DFT code's own form of intrinsic atomic orbitals, and bond orders are Wiberg–Mayer indices in similar orbitals.", "spin_orbit_coupling": "Only degenerate radicals' first-order lowering is counted, from their PBE0 orbitals, or for a free atom from the DFT code's built-in PBE atom."}, "check_against_measurements": "On 30 measured exchange enthalpies (nearly all the mean, per ligand, of replacing all of a centre's halides, methyls or hydrides with HF or water), ωB97M-V is off by a mean of 5 kJ/mol (11%), and passes the marks that were set beforehand. Its changes between like molecules are 19% off, and 58 of the 58 clear ones have the right sign. The other methods' mean errors are PBE0-D3(BJ) 15% on 32, r²SCAN-D4 10% on 32, ωB97M(2) 9.7%, CCSD(T) 7.6%. Cases that the two ωB97M functionals were probably fitted to don't count for those.", "check_of_the_search": "Of 139 random reactions that were searched again, with 2.5 times the effort and other random starts, 0 of 263 species and 2 of 32 saddles came out over 4 kJ/mol lower. The largest fall in a barrier was 41 kJ/mol (13%). The reaction enthalpies moved by a mean of 0.1 kJ/mol (0.04%). That leaves out 1 whose repeat hadn't ended.", "products_less_reactants": {"enthalpy_at_298_K_kJ_per_mol": {"ωB97M-V": -56.4, "PBE0-D3(BJ)": -52.1, "r²SCAN-D4": -57.2, "ωB97M(2)": -57.0, "CCSD(T)": -57.4}, "agreement": "The 5 values agree on its sign. They span 5 kJ/mol, or 9% of ωB97M-V's.", "its_parts_kJ_per_mol": {"ωB97M-V electronic energy": -55.1, "spin–orbit shift": 0.0, "PBE0-D3(BJ) zero-point energy": -1.2, "heating to 298 K": 0.0}, "PBE0-D3(BJ)_entropy_at_298_K_J_per_mol_K": 13, "ωB97M-V_Gibbs_energy_at_1_bar_kJ_per_mol": {"298 K": -60, "500 K": -63, "700 K": -66}, "D3(BJ)_dispersion's_part_of_PBE0's_value_kJ_per_mol": 1.3}, "barrier": {"path": "One step, in the reactant's spin, in which one molecule of the co-reactant binds to the centre, and passes a hydrogen to the leaving ligand's donor atom. No other mechanism was searched, and one may be faster. Any complex of the two reactants isn't calculated here. Where a Lewis acid meets a base such as NH3 or H2O, the barrier from their complex can be higher by 100 kJ/mol or more.", "search": "It's the lowest found in 16 tries with the learned potential OrbMol-v2, refined in PBE0-D3(BJ). Only the potential's own saddle, which lies close by, was followed downhill to both sides.", "check_against_measurements": "This kind of step is unchecked, as the check had no such case. A check on 9 measured activation energies (of β-hydride elimination from alkyls of B, Al and Ga, and of the decay of SiH4, Si2H6 and GeH4) missed its marks, as only 5 gave a saddle in PBE0. With ωB97M-V added for such saddles, 9 of the same cases give one, and ωB97M-V is off by a mean of 10 kJ/mol (6.3%), and most on Si2H6, whose saddle lies under its products. Its changes between like molecules are 83% off, and too few are clear for a verdict.", "from_the_separate_reactants_to_the_saddle_without_tunnelling": {"enthalpy_at_298_K_kJ_per_mol": {"ωB97M-V": 217.8, "PBE0-D3(BJ)": 208.6, "r²SCAN-D4": 207.3, "ωB97M(2)": 224.0, "CCSD(T)": 223.2}, "agreement": "The 5 values agree on its sign. They span 17 kJ/mol, or 8% of ωB97M-V's.", "its_parts_kJ_per_mol": {"ωB97M-V electronic energy": 225.1, "spin–orbit shift": 0.0, "PBE0-D3(BJ) zero-point energy": -3.5, "heating to 298 K": -3.8}, "PBE0-D3(BJ)_entropy_at_298_K_J_per_mol_K": -122, "ωB97M-V_Gibbs_energy_at_1_bar_kJ_per_mol": {"298 K": 254, "500 K": 280, "700 K": 307}, "D3(BJ)_dispersion's_part_of_PBE0's_value_kJ_per_mol": -12.0}, "saddle_in_PBE0-D3(BJ)": {"imaginary_wavenumber_cm⁻¹": 793, "breaking": [{"bond": "N–H", "length_Å": 1.117, "order": 0.61}, {"bond": "Si–C", "length_Å": 2.455, "order": 0.3}], "forming": [{"bond": "C–H", "length_Å": 1.634, "order": 0.22}, {"bond": "Si–N", "length_Å": 1.907, "order": 0.56}], "moving_hydrogen's_intrinsic_charge_e": 0.32, "centre's_intrinsic_charge_e": 1.26, "atoms_Å": "Si 0.000 0.000 0.000; C -1.805 -1.614 0.403; H -2.535 -0.905 0.007; H -2.171 -1.886 1.404; H -1.889 -2.514 -0.222; C -0.955 1.109 1.171; H -0.871 0.726 2.192; H -0.559 2.126 1.161; H -2.018 1.129 0.931; C 1.646 0.966 -0.157; H 1.463 1.937 -0.628; H 2.384 0.447 -0.777; H 2.114 1.167 0.812; C -0.437 -0.234 -1.808; H -1.512 -0.273 -1.971; H -0.026 -1.184 -2.162; H -0.001 0.561 -2.418; N 0.810 -1.505 0.845; H -0.249 -1.860 0.836; H 1.229 -1.331 1.751; H 1.454 -2.035 0.270"}}, "rates": {"method": "Transition-state theory for this one path, with no tunnelling or recrossing, for a free precursor molecule in 100 Pa of the co-reactant. It's capped where the step or its reverse would outrun the collisions of hard spheres 5 Å across. Where the two bind by over about 90 kJ/mol, most of the precursor can be held as their complex, and reacts more slowly than this. It's the forward rate alone, in the high-pressure limit, so a small molecule at a reactor's pressure can be far slower, and a surface far faster. The rates aren't checked against measurements, and an error of 10 kJ/mol changes one 8-fold at 300 °C. The methods share their entropies, whose error can be tenfold too, and isn't in the spread.", "200 °C": {"log10_of_the_rate_per_s": {"ωB97M-V": -20.6, "PBE0-D3(BJ)": -19.6, "r²SCAN-D4": -19.4, "ωB97M(2)": -21.3, "CCSD(T)": -21.2}, "spread_across_methods_in_powers_of_ten": 1.8, "in_ωB97M-V": {"set_by": "the saddle", "ΔH_kJ_per_mol": 219, "log10_of_the_prefactor_of_exp(−ΔH/RT)_per_s": 3.6}}, "300 °C": {"log10_of_the_rate_per_s": {"ωB97M-V": -16.3, "PBE0-D3(BJ)": -15.5, "r²SCAN-D4": -15.4, "ωB97M(2)": -16.9, "CCSD(T)": -16.8}, "spread_across_methods_in_powers_of_ten": 1.5, "in_ωB97M-V": {"set_by": "the saddle", "ΔH_kJ_per_mol": 219, "log10_of_the_prefactor_of_exp(−ΔH/RT)_per_s": 3.6}}, "400 °C": {"log10_of_the_rate_per_s": {"ωB97M-V": -13.4, "PBE0-D3(BJ)": -12.7, "r²SCAN-D4": -12.6, "ωB97M(2)": -13.8, "CCSD(T)": -13.8}, "spread_across_methods_in_powers_of_ten": 1.3, "in_ωB97M-V": {"set_by": "the saddle", "ΔH_kJ_per_mol": 220, "log10_of_the_prefactor_of_exp(−ΔH/RT)_per_s": 3.7}}}, "species": [{"species": "SiMe4", "name": "tetramethylsilane", "formula": "C4H12Si", "spin": "singlet", "starts_relaxed": {"by the learned potential": 16, "by DFT, until clearly higher": 1}, "in_PBE0-D3(BJ)": {"bonds_to_the_centre": [{"ligand": "Me", "count": 4, "distances_Å": {"Si–C": 1.875}, "bond_order": 0.89, "relaxed_force_constant_N_per_m": 283, "ligand's_intrinsic_charge_e": -0.3}], "angles_degrees": {"C–Si–C": [109]}, "centre's_charge_e": {"intrinsic": 1.2, "Bader": 2.85}, "dipole_moment_D": 0.0, "highest_filled_level_eV": -8.31, "orbital_gap_eV": 8.05, "zero_point_energy_kJ_per_mol": 386.2, "entropy_at_298_K_J_per_mol_K": 356, "strongest_harmonic_infrared_bands_[cm⁻¹,km/mol]": [[701, 35], [878, 372], [1272, 127], [3042, 24], [3127, 96]], "atoms_Å": "Si 0.000 0.000 0.000; C -0.855 -1.316 1.028; H -1.869 -1.500 0.667; H -0.923 -1.015 2.076; H -0.310 -2.262 0.988; C -0.970 1.602 0.102; H -1.040 1.956 1.133; H -0.495 2.389 -0.489; H -1.987 1.471 -0.275; C 1.735 0.277 0.657; H 1.714 0.607 1.698; H 2.259 1.040 0.077; H 2.325 -0.641 0.611; C 0.090 -0.564 -1.787; H -0.908 -0.733 -2.198; H 0.650 -1.497 -1.878; H 0.586 0.184 -2.411"}}, {"species": "NH3", "name": "ammonia", "formula": "H3N", "smiles": "N", "spin": "singlet"}, {"species": "SiMe3(NH2)", "name": "aminotrimethylsilane", "formula": "C3H11NSi", "spin": "singlet", "starts_relaxed": {"by the learned potential": 24, "by DFT, until clearly higher": 1}, "in_PBE0-D3(BJ)": {"bonds_to_the_centre": [{"ligand": "Me", "count": 3, "distances_Å": {"Si–C": 1.869}, "bond_order": 0.88, "relaxed_force_constant_N_per_m": 289, "ligand's_intrinsic_charge_e": -0.3}, {"ligand": "NH2", "count": 1, "distances_Å": {"Si–N": 1.732}, "bond_order": 0.88, "relaxed_force_constant_N_per_m": 368, "ligand's_intrinsic_charge_e": -0.38}], "angles_degrees": {"C–Si–C": [109, 112], "C–Si–N": [107, 114]}, "centre's_charge_e": {"intrinsic": 1.31, "Bader": 2.94}, "dipole_moment_D": 0.71, "highest_filled_level_eV": -6.98, "orbital_gap_eV": 6.68, "zero_point_energy_kJ_per_mol": 358.1, "entropy_at_298_K_J_per_mol_K": 376, "strongest_harmonic_infrared_bands_[cm⁻¹,km/mol]": [[397, 173], [853, 102], [903, 303], [1272, 97], [3123, 52]], "atoms_Å": "Si 0.000 0.000 0.000; C 1.824 -0.178 -0.367; H 2.360 -0.577 0.496; H 2.266 0.786 -0.629; H 1.992 -0.854 -1.210; C -0.301 1.080 1.496; H 0.221 0.689 2.372; H -1.366 1.134 1.735; H 0.047 2.100 1.318; C -0.840 0.781 -1.486; H -1.915 0.887 -1.319; H -0.703 0.169 -2.381; H -0.436 1.774 -1.696; N -0.593 -1.580 0.391; H -1.517 -1.683 0.777; H -0.386 -2.355 -0.218"}}, {"species": "CH4", "name": "methane", "formula": "CH4", "smiles": "C", "spin": "singlet"}], "run_times": ["search over shapes, conformers and spins, with the learned potential OrbMol-v2, 4 runs (4 to 17 atoms): 11 to 85 s each on 4 vCPUs (AMD EPYC).", "PBE0-D3(BJ) relaxations and vibrations, in the DFT code (17 atoms): 22 s on 8 vCPUs (AMD EPYC).", "single points in four functionals, with PBE0's charges and bond orders, in the DFT code, 2 runs (17 to 21 atoms): 52 to 53 s each on 8 vCPUs (AMD EPYC).", "PBE0-D3(BJ) relaxations and vibrations, in the DFT code, 3 runs (4 to 16 atoms): 7 to 36 s each on 4 vCPUs (AMD EPYC).", "single points in four functionals, with PBE0's charges and bond orders, in the DFT code, 3 runs (4 to 16 atoms): 14 to 86 s each on 4 vCPUs (AMD EPYC).", "CCSD(T) in a triple-zeta basis, and MP2 in a quadruple-zeta one, in the DFT code, 3 runs (16 to 21 atoms): 33 to 134 s each on 16 vCPUs (AMD EPYC).", "CCSD(T) in a triple-zeta basis, and MP2 in a quadruple-zeta one, in the DFT code, 2 runs (4 to 5 atoms): 3 to 5 s each on 4 vCPUs (AMD EPYC).", "search for the saddle point, with the learned potential OrbMol-v2 (21 atoms): 172 s on 4 vCPUs (AMD EPYC).", "PBE0-D3(BJ) saddle search and vibrations, in the DFT code (21 atoms): 37 s on 8 vCPUs (AMD EPYC)."]}